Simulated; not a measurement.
{"formula": "PrSc3(BO3)4", "space_group": "C2/c", "property": "surface energy and band edges", "of": {"face": "(1 0 -2)", "termination": "half a plane of B4O12, with PrSc3 at 1.32 Å beneath it as cut"}, "method": {"name": "r²SCAN on a slab, with HSE06 for the band edges that are marked so", "program": "our DFT code", "known_error": "In our tests on ten faces, ionisation energies were on average 0.4 eV off in HSE06 and 0.8 in r²SCAN, and up to 1.1 and 1.7 too low (MgO), and seven faces' affinities 0.3 and 0.4 eV off on average, and up to 0.9 and 1.2; the surface energy is untested."}, "notes": ["The band edges are the crystal's own, and leave out the face's states in the gap.", "The cut leaves half of one plane on each side, and a face that ends in a whole plane can have very different values.", "The cut breaks 9.6 Sc–O (2.06 to 2.13 Å) and 4.8 Pr–O (2.46 to 2.47 Å) bonds per nm², for the two new faces together.", "The band edges leave out the 4f levels of Pr, which may really lie in the gap and set the ionisation energy or the affinity.", "The slab is bare and stoichiometric. A learned potential (PET-OMat) chose its cut and starting positions, from which r²SCAN relaxed it, with its middle held. A reconstruction may have been missed.", "The remaining notes are on the crystal's structure and ground state.", "Pr is calculated as trivalent, with its 4f electrons held in the core, so their moment and levels are left out. Its PAW file is pslibrary's, regenerated with an added f projector that was set by agreement with VASP.", "Pr's filled 4f level can really lie above the anions' bands, and narrow the gap greatly.", "The gap in r²SCAN is usually too narrow, unless a real 4f level lies inside it."], "structure": {"cell": {"a": 7.723, "b": 9.862, "c": 12.039, "beta": 105.2}, "sites": [["Pr", "4e", 0, 0.0347, 0.25], ["Sc", "4e", 0, 0.5745, 0.25], ["Sc", "8f", 0.0479, 0.2503, 0.5251], ["B", "8f", 0.2018, 0.3042, 0.2261], ["B", "8f", 0.2456, 0.0246, 1.0001], ["O", "8f", 0.069, 0.2364, 0.1483], ["O", "8f", 0.0982, 0.0903, 0.9323], ["O", "8f", 0.1117, 0.4051, 0.9317], ["O", "8f", 0.1617, 0.2716, 0.7053], ["O", "8f", 0.2026, 0.4422, 0.2402], ["O", "8f", 0.2468, 0.1151, 0.4949]], "relaxed_in": "r²SCAN", "starting_structure": "a measured one from the Crystallography Open Database", "slab": {"atoms": 240, "thickness_A": 15.9, "surface_cell": {"a": 9.86, "b": 16.91, "gamma": 90.0}}}, "values": {"surface_energy_J_per_m2": 1.42, "ionisation_energy_eV": 7.77, "electron_affinity_eV": 2.73, "ionisation_energy_hse06_eV": 8.67, "electron_affinity_hse06_eV": 2.21, "gap_at_face_eV": 3.88, "filled_surface_states_above_valence_top_eV": 1.01, "empty_surface_states_below_conduction_bottom_eV": 0.15, "tensile_surface_stress_averaged_over_directions_N_per_m": 0.0, "outer_atoms_move_out_from_slab_middle_A": {"O": {"least": -0.51, "greatest": -0.03}, "B": {"least": -0.18, "greatest": -0.03}}}, "ground_state": {"method": "r²SCAN", "program": "our DFT code", "energy_above_hull_meV_per_atom": 0, "magnetic_order_without_4f_moments": "none"}, "notes_on_the_results": {"notes": ["Another cut of this face gives 1.38 J/m²."]}, "run_times": {"this_property": ["The learned potential PET-OMat, first guess at the structure, which DFT may not use (40 atoms): 15 s on 4 vCPUs (AMD EPYC).", "The learned potential PET-OMat, screening and relaxations of candidate slabs, 4 runs: from 10 s (at most 128 atoms) to 29 min (at most 128 atoms, 13 faces) on 16 vCPUs, summing to 35 min.", "Our DFT code, r²SCAN relaxation in a fixed cell, 10 runs (cell with vacuum): from 23 s (40 atoms, 9 k-points, 9 steps) to 4.0 min (240 atoms, 2 k-points, 8 steps) on 16 vCPUs, summing to 15 min.", "Our DFT code, r²SCAN single point, 18 runs: from 10 s (40 atoms, 60 k-points) to 2.9 min (240 atoms, 6 k-points, cell with vacuum) on 16 vCPUs, summing to 19 min.", "Our DFT code, r²SCAN single point (40 atoms, 4 k-points, cell with vacuum): 35 s on 4 vCPUs (Intel Xeon).", "Our DFT code, r²SCAN single point with band energies, 5 runs (cell with vacuum): from 1.7 min (80 atoms, 16 k-points, bands at 20 k-points) to 7.0 min (240 atoms, 6 k-points, bands at 12 k-points) on 16 vCPUs (Intel Xeon), summing to 19 min.", "Our DFT code, r²SCAN single point with band energies, 2 runs (40 atoms, bands at 1 k-point): 18 s (12 k-points) and 22 s (18 k-points) on 4 vCPUs (Intel Xeon).", "Our DFT code, HSE06 single point with band energies (40 atoms, 12 k-points, bands at 1 k-point): 3.1 min on 16 vCPUs (Intel Xeon).", "Our DFT code, HSE06 single point, 3 runs (cell with vacuum): from 6.4 min (40 atoms, 4 k-points) to 29 min (80 atoms, 2 k-points) on 16 vCPUs (Intel Xeon), summing to 55 min.", "Our DFT code, HSE06 single point, 2 runs (160 atoms, 2 k-points, cell with vacuum): 67 min to 2.8 h each on 32 vCPUs (Intel Xeon).", "Together these used 164 vCPU-hours.", "These runs were for 5 cuts of its faces together."]}}